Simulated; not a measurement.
{"formula": "MgTi4S8", "space_group": "R-3m", "property": "magnetic ground state among collinear orders", "method": {"name": "r²SCAN", "program": "dft", "known_error": "On metals with no moment on V to Ni or in an f shell in our tests, it told rightly whether a magnet has a net moment or is an antiferromagnet in 4 of 7, gave moments to 7 of 18 that have no magnetic order, and made weak magnets' moments several times too large. Its competing phases and elements may have used any of our builds. Put on one zero, their energies agreed within 0.13 meV per atom in nine of ten, but about one magnetic run in fifty ended in another state."}, "notes": ["The moments are spins alone, and a site's is that within a sphere whose radius is about 0.4 of its atom's shortest bond.", "A label such as Ti1 counts that element's sites, in the structure's order.", "The polarisation is averaged over about 0.1 eV.", "Without a U, r²SCAN can turn an insulating sulfide or selenide with moments into a metal, as r²SCAN did GaV₄S₈ in our tests, though most such metals had no gap in HSE06 either.", "r²SCAN can give a metal moments that are too large, or that the real one lacks, and can choose the wrong order."], "caution": "Some of these results are doubtful; see the notes after them.", "structure": {"cell": {"a": 7.049, "c": 17.155}, "sites": [["Mg", "3a", 0, 0, 0], ["Ti", "3b", 0, 0, 0.5], ["Ti", "9e", 0.5, 0, 0], ["S", "6c", 0, 0, 0.255], ["S", "18h", 0.1621, 0.8379, 0.5839]], "relaxed_in": "r²SCAN", "starting_structure": "a calculated one from the Alexandria database"}, "values": {"magnetic_order": "ferromagnetic", "kind_of_order_is_decided_in_this_method": true, "net_moment_μB_per_formula_unit": 1.37, "magnetisation_T": 0.065, "site_moments_μB": {"Ti1": 0.46, "Ti2": 0.21}, "spin_polarisation_at_fermi_level_percent": 39, "list_of_orders": [{"order": "parallel spins", "energy_meV_per_magnetic_atom": 0}, {"order": "spins opposed in none of the Ti2–Ti2 pairs at 6.07 Å and half of the Ti1–Ti2 pairs at 6.10 Å (0.3 μB on only 3/4 of the Ti)", "energy_meV_per_magnetic_atom": 17.3}, {"order": "spins opposed in all of the Ti1–Ti2 pairs at 6.10 Å (0.2 μB on only half of the Ti)", "energy_meV_per_magnetic_atom": 22}]}, "ground_state": {"method": "r²SCAN", "program": "dft", "energy_above_hull_meV_per_atom": 28}, "notes_on_the_results": {"notes": ["By their coarse meshes of k-points, the list's energies can be several meV off.", "Another structure of this formula, one from Alexandria in space group C2/m, lies 27 meV per atom below the crystal.", "This is the lowest state found from ten collinear starts. The list's distances and energies, per magnetic atom, are from rougher runs with fewer k-points, on the structure relaxed from parallel spins. With the full k-points, and relaxed only where that promised a gain, the best other state lies 18.3 meV per magnetic atom higher. The list leaves out further states, from +28 up. The atoms that count as magnetic here are 1/4 of the Ti."]}}